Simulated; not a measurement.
{"formula": "Tl2BeSnF6", "space_group": "P1", "property": "orbital make-up of the electronic states", "method": {"name": "r²SCAN, with Löwdin's projections of the states", "program": "our DFT code", "known_error": "In our tests on 61 crystals, our DFT code and VASP agreed within 0.05 eV on a centre and 1 point on a share nine times in ten, but another choice of orbitals often changes a share by 10 to 60% of itself, and typically moves a centre by 0.1 eV, or by 0.3 for an early metal's d and 0.7 for a metal's p."}, "notes": ["Our DFT code projects the states on free atoms' orbitals, made orthogonal by Löwdin's method, and our own script averages over energy, so counts and shares are approximate.", "A shell's centre is the mean energy of the middle 80% of its filled states, over all its element's atoms, and its marks are the means around their 10% and 90% points. Its count includes its share of the bonds, so a formally empty shell has one too.", "What a shell has below the lowest energy that is counted, as in the 2s bands of N, O and F, is left out, so its count can be short.", "Energies are from the valence-band top, and states are counted down to −12 eV, or −17 for Tl 6s and Sn 5s. A shell may have gaps between its marks, so its centre is a mean and needn't be a level. Weight in a distant band can pull a mark far out, and the centre too.", "The shares of the highest filled and the lowest empty state are means over any states that are degenerate with them. Those within 0.3 eV can differ, since a flatter band nearby can outweigh that state.", "The rest of the states lies in shells that aren't named, such as most elements' outer s, or in no orbital, as between the atoms.", "These states are calculated without spin–orbit coupling, which would split Sn 5p and Tl 6p.", "The remaining notes are on the crystal's structure and ground state.", "Without spin–orbit coupling, the gap in r²SCAN of a halide of Tl or Pb is typically about 10% too narrow.", "With spin–orbit coupling a gap in r²SCAN is usually too narrow, so it needn't be nearer the real one than the gap without."], "caution": "The crystal's structure or ground state is in some doubt; see the notes after the results.", "structure": {"cell": {"a": 5.704, "b": 5.237, "c": 6.969, "alpha": 110.6, "beta": 110.92, "gamma": 91.03}, "sites": [["Tl", "1a", 0, 0, 0], ["Tl", "1a", 0.2513, 0.8261, 0.5881], ["Be", "1a", 0.708, 0.5045, 1.0115], ["Sn", "1a", 0.6176, 1.2406, 0.3982], ["F", "1a", 0.5777, 0.3291, 1.0971], ["F", "1a", 0.5893, 0.76, 0.0003], ["F", "1a", 0.7184, 0.6634, 0.5478], ["F", "1a", 0.6913, 0.3049, 0.7755], ["F", "1a", 0.99, 0.2243, 0.4519], ["F", "1a", 0.9966, 0.5871, 0.1617]], "relaxed_in": "r²SCAN", "starting_structure": "a calculated one from the Alexandria database"}, "values": {"filled_shells": {"Tl 6s": {"electrons_per_atom": 1.8, "centre_eV": -2.83, "lower_mark_eV": -5.3, "upper_mark_eV": -0.8}, "Tl 6p": {"electrons_per_atom": 0.5, "centre_eV": -3.35, "lower_mark_eV": -5.4, "upper_mark_eV": -0.8}, "Sn 5s": {"electrons_per_atom": 1.5, "centre_eV": -3.19, "lower_mark_eV": -7.0, "upper_mark_eV": -0.1}, "Sn 5p": {"electrons_per_atom": 0.9, "centre_eV": -3.3, "lower_mark_eV": -5.6, "upper_mark_eV": -0.2}, "F 2p": {"electrons_per_atom": 5.6, "centre_eV": -3.65, "lower_mark_eV": -5.5, "upper_mark_eV": -2.3}}, "shares_within_0.3_eV_of_the_valence_band_top_percent": {"Sn 5s": 36, "F 2p": 29, "Tl 6s": 16, "Sn 5p": 11, "Tl 6p": 4, "the rest": 3}, "shares_within_0.3_eV_of_the_conduction_band_bottom_percent": {"Tl 6p": 57, "Sn 5p": 24, "F 2p": 7, "Tl 6s": 1, "Sn 5s": 1, "the rest": 9}, "shares_of_the_highest_filled_state_percent": {"Sn 5s": 38, "F 2p": 31, "Tl 6s": 14, "Sn 5p": 11, "Tl 6p": 2, "the rest": 3}, "shares_of_the_lowest_empty_state_percent": {"Tl 6p": 55, "Sn 5p": 26, "F 2p": 8, "Sn 5s": 1, "Tl 6s": 1, "the rest": 9}}, "ground_state": {"method": "r²SCAN", "program": "our DFT code", "energy_above_hull_meV_per_atom": 38, "magnetic_order": "none"}, "notes_on_the_results": {"notes": ["The remaining notes are on the crystal's structure and ground state.", "The crystal's relaxation moved far from the starting structure."]}, "run_times": {"this_property": ["Our DFT code, r²SCAN single point with density of states (10 atoms, 100 k-points, 1,188-point k-mesh for the density of states): 76 s on 16 vCPUs (Intel Xeon)."]}}